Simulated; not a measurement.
{"formula": "Sr2AuAl4Si3", "space_group": "P-4m2", "property": "Mössbauer parameters", "of": {"nucleus": "197Au"}, "method": {"name": "r²SCAN", "program": "dft", "known_error": "Those of linear gold(I) were 11 to 38% too small, and those of square-planar gold(III) up to 1.9 mm/s off, most of all where the measured one is near zero."}, "notes": ["Spin–orbit coupling is left out, which can move the gradients at and beside Au. In our tests it moved some heavy elements' by next to nothing, and Bi's in Bi₂Se₃ by over half.", "The line was fitted to shifts from −1.47 to +2.45 mm/s, so one outside that range may be further off."], "values": {"sites": {"Au": {"isomer_shift_mm_per_s": null, "quadrupole_splitting_mm_per_s": -2.52, "Vzz_1e21_V_per_m2": -23.8, "asymmetry": 0, "Vzz_axis": "along c"}}}, "structure": {"cell": {"a": 4.496, "c": 10.246}, "sites": [["Sr", "2g", 0, 0.5, 0.2428], ["Au", "1a", 0, 0, 0], ["Al", "1c", 0.5, 0.5, 0.5], ["Al", "1d", 0, 0, 0.5], ["Al", "2g", 0, 0.5, 0.8767], ["Si", "1b", 0.5, 0.5, 0], ["Si", "2g", 0, 0.5, 0.6256]], "relaxed_in": "r²SCAN", "starting_structure": "a calculated one from the Alexandria database"}, "ground_state": {"method": "r²SCAN", "program": "dft", "energy_above_hull_meV_per_atom": 111, "magnetic_order": "none"}, "notes_on_the_results": {"notes": ["The parameters are for atoms at rest. Velocities are for the γ ray of 77.3 keV. The splitting has the sign of eQVzz, for the ground level's tabulated quadrupole moment Q of +547 mb (Stone, IAEA, INDC(NDS)-0833, 2021).", "At Au the isomer shift comes out as +5.18 mm/s.", "By Löwdin's projections in the DFT code, Au's d orbitals hold 9.57 electrons, and dxy + dx²−y² − (dxz + dyz)/2 − dz² is +0.01, with z along the axis of Vzz. These counts move charge from anions to cations, so they compare only between sites with like neighbours, and to about 0.03 electron. A positive imbalance makes Vzz more positive, but uneven p orbitals, which aren't counted, often outweigh it.", "The isomer shift is against a source in Pt, from the density at the nucleus by a straight line that is fitted to the measured shifts of 12 sites. It misses those by nearly a fifth of their range, so the shift isn't given as a value."]}, "run_times": {"this_property": ["r²SCAN single point with electric field gradients (10 atoms, 1,960 k-points): 44 s on 4 vCPUs (Intel Xeon).", "r²SCAN single point with electric field gradients on a coarser k-mesh as a check (10 atoms, 968 k-points): 48 s on 4 vCPUs (Intel Xeon).", "r²SCAN single point (10 atoms, 432 k-points): 35 s on 4 vCPUs (Intel Xeon).", "Together these used 8.5 vCPU-minutes."]}}